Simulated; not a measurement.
{"formula": "NaTlNpTe3", "space_group": "P2_1/m", "property": "relaxed structure and formation energy", "method": {"name": "r²SCAN+rVV10", "program": "dft", "known_error": "On compounds of Pa to Cm in our tests, with or without rVV10, it missed over 50 measured formation enthalpies by 0.07 to 0.08 eV per atom and 147 volumes by 2.2% on average."}, "notes": ["A learned potential took the relaxation's first steps, and DFT finished it. No distortion of lower symmetry was looked for, except any that an order of spins or orbitals brings, so the crystal may be unstable against one.", "The hull is built from a list of measured and predicted phases of these elements, in the same method. Most of those were relaxed by a learned potential and then loosely by DFT, which in a few left the potential's cell as it was.", "In our tests the cohesive energies of Th to Cm missed by up to 1 eV per atom.", "Without spin–orbit coupling, which lowers free atoms of Tl, Pb, Bi and Po, the cohesive energy is too high.", "A label such as Te1 counts that element's sites, in the structure's order.", "The formation energy is relative to bcc Na, hcp Tl, α-Np and trigonal Te.", "Our list of phases has no other structure of this formula, so none was compared.", "A partly filled 5f shell has several states in r²SCAN, and a calculation can end in one that is up to 0.1 eV per atom above the lowest, with another gap and another ranking of the magnetic orders.", "The moments on neptunium are the spins alone, without the orbital moment, which opposes the spin and is usually as large or larger. The real moments on neptunium, and their order, may be quite different, or they may vanish.", "Neptunium has no stable isotope, so this crystal is radioactive.", "r²SCAN+rVV10 can choose the wrong magnetic order, or give one to a crystal that really has none."], "caution": "Some of these results are doubtful; see the notes after them.", "structure": {"cell": {"a": 8.374, "b": 4.477, "c": 10.783, "beta": 93.45}, "sites": [["Na", "2e", 0.2392, 0.25, 0.4907], ["Tl", "2e", 0.933, 0.25, 0.8364], ["Np", "2e", 0.5818, 0.25, 0.182], ["Te", "2e", 0.294, 0.25, 0.9884], ["Te", "2e", 0.5729, 0.25, 0.6736], ["Te", "2e", 0.8916, 0.25, 0.3306]], "relaxed_in": "r²SCAN+rVV10", "before_relaxation": {"source": "a calculated one from the Alexandria database", "space_group": "P2_1/m", "cell": {"a": 8.486, "b": 4.483, "c": 10.893, "beta": 93.93}, "sites": [["Na", "2e", 0.2412, 0.25, 0.4901], ["Tl", "2e", 0.9326, 0.25, 0.8367], ["Np", "2e", 0.5817, 0.25, 0.1797], ["Te", "2e", 0.2979, 0.25, 0.9863], ["Te", "2e", 0.5695, 0.25, 0.6778], ["Te", "2e", 0.8887, 0.25, 0.3289]]}}, "values": {"formation_energy_eV_per_atom": -0.93, "energy_above_hull_meV_per_atom": 59, "cohesive_energy_eV_per_atom": 3.58, "band_gap_eV": 0.41, "gap_is_direct": false, "least_direct_gap_eV": 0.45, "density_g_per_cm3": 6.97, "volume_Å3_per_atom": 33.63, "magnetic_order": "antiferromagnetic", "kind_of_order_is_decided_in_this_method": true, "net_moment_μB_per_formula_unit": 0.0, "dimensions_of_bonding": 3, "is_polar": false, "nearest_neighbours_Å": {"Np–Te": 2.97, "Na–Te": 3.19, "Tl–Te": 3.28}, "neighbours": {"Na": "6 Te at 3.19 to 3.32 Å [NaTe₆ octahedron, angles 85 to 99°]", "Tl": "6 Te at 3.28 to 3.55 Å [TlTe₆ octahedron, angles 78 to 104°]", "Np": "6 Te at 2.97 to 3.11 Å [NpTe₆ octahedron, angles 83 to 96°]", "Te1": "3 Np (1 at 3.09 and 2 at 3.11 Å) and 3 Tl (1 at 3.35 and 2 at 3.55 Å)", "Te2": "2 Np at 3.06 Å, 3 Na (2 at 3.31 and 1 at 3.32 Å) and 1 Tl at 3.40 Å", "Te3": "1 Np at 2.97 Å, 3 Na (2 at 3.19 and 1 at 3.29 Å) and 2 Tl at 3.28 Å"}, "lowest_mixture_of_other_formulas": [{"formula": "NaNpTe2", "space_group": "R-3m", "share_of_atoms": 0.489, "formation_energy_eV_per_atom": -1.338, "structure_is_from": "Alexandria"}, {"formula": "Tl5Te3", "space_group": "I4/mcm", "share_of_atoms": 0.267, "formation_energy_eV_per_atom": -0.338, "structure_is_from": "the Materials Project"}, {"formula": "NpTe3", "space_group": "Cmcm", "share_of_atoms": 0.178, "formation_energy_eV_per_atom": -0.961, "structure_is_from": "the Materials Project"}, {"formula": "Na2Te", "space_group": "Fm-3m", "share_of_atoms": 0.067, "formation_energy_eV_per_atom": -1.104, "structure_is_from": "the Materials Project"}], "energy_above_that_mixture_meV_per_atom": 59}, "notes_on_the_results": {"notes": ["Through its 6 Te, Na shares edges with 6 Na, 3 Tl and 3 Np, and corners with 3 Tl and 3 Np. Through its 6 Te, Tl shares edges with 3 Na, 4 Tl and 5 Np, and corners with 3 Na and 3 Np. Through its 6 Te, Np shares edges with 3 Na, 5 Tl and 4 Np, and corners with 3 Na and 3 Tl.", "Against the structure on which the magnetic orders were first compared, the lowest one's relaxation shifts atoms by up to 0.05 Å.", "Its gap is called direct or indirect in the zone of the magnetic cell, which is twice as large as the crystal's primitive cell and folds its bands. The calculation leaves out spin–orbit coupling, which may narrow or close its gap. In our tests on 202 insulators with thallium, it took 0.15 eV off the gap in the median, and up to 1.0.", "Its bands and formation energy have no values with spin–orbit coupling, since the further runs for that didn't find the crystal's gap again, even without the coupling. In r²SCAN+rVV10 their gaps are 0.28 eV with it and none without it, on their own k-mesh.", "In r²SCAN+rVV10, a gap as narrow as this crystal's is often half the real one, or less."]}, "run_times": {"relaxation_and_ground_state": ["The learned potential PET-OMat, first guess at the structure, which DFT may not use (12 atoms): 11 s on 4 vCPUs (AMD EPYC).", "r²SCAN+rVV10 single point (12 atoms, 24 k-points, spin-polarised): 83 s on 4 vCPUs (AMD EPYC).", "r²SCAN+rVV10 single point, 18 runs (spin-polarised): from 45 s (12 atoms, 120 k-points, light settings) to 18 min (48 atoms, 32 k-points, light settings) on 16 vCPUs, summing to 90 min.", "r²SCAN+rVV10 relaxation, 5 runs (spin-polarised): from 6.2 min (24 atoms, 60 k-points, 2 steps) to 19 min (12 atoms, 120 k-points, 6 steps) on 16 vCPUs (Intel Xeon), summing to 61 min.", "r²SCAN+rVV10 single point with band energies, 5 runs (24 atoms, spin-polarised): from 5.5 min (60 k-points, bands at 24 k-points) to 16 min (60 k-points, bands at 70 k-points) on 16 vCPUs (Intel Xeon), summing to 48 min.", "r²SCAN+rVV10+SOC single point with band energies (24 atoms, 18 k-points, bands at 15 k-points): 27 min on 16 vCPUs (Intel Xeon).", "Together these used 60 vCPU-hours."]}}